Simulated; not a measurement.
{"step": "Rh(Me-amd)* → Rh(CH3NC(CH3)NCH2)* + H*", "abbreviations": {"Me-amd": "N,N'-dimethylacetamidinate, C4H9N2"}, "face": "Rh(111)", "about": "Part of a network of reactions for the thermal atomic layer deposition of Rh on itself. The slab was cut from the crystal at rev-vdW-DF2's lattice (a = 3.811 Å), and is 6.6 Å thick, with its lowest 50% of atoms held. In rev-vdW-DF2's tests of this slab with Cl, CO and an adatom, a finer k-mesh than the energies' moved an energy of adsorption by up to 0.01 eV (0.6%), a wider cell (where the site was the same) by 0.04 eV (2.1%), and more held layers by 0.06 eV (3.0%), where the percentages are of those energies' mean size. The clean slab has no moment in rev-vdW-DF2, but r²SCAN+rVV10 has a magnetic state that is 3 meV an atom lower, which isn't used.", "method": "Plane-wave PAW DFT in our DFT code. rev-vdW-DF2 made the structures and vibrations, from starts that learned potentials proposed, and r²SCAN+rVV10, optB88-vdW and RPBE are single points on those structures. optB88-vdW is close kin to rev-vdW-DF2, so their agreement shows little, and RPBE has no dispersion, so it binds large fragments too weakly. A star marks what is adsorbed. Each fragment is alone in its cell on a clean face, where a film that grows is crowded and rough. Energies are electronic, with no zero-point energy unless they say so. The slab is Rh64, with its lowest 32 atoms held, in a cell of 1.01 nm² by 25 Å, with a dipole correction. Its k-mesh is 2×2 shifted for structures and 3×3 shifted for energies, which are extrapolated from a Gaussian smearing of 0.2 eV. Each energy had a search for lower electronic states. rev-vdW-DF2's also tested for a magnet, and the other methods have spin only where it found one. Wavenumbers are with the slab held still, so by the reduced mass the stretch of a bond to one of its atoms is too low, by up to about half where that atom is much the lighter. Reactants and products are each at their lowest found, and apart, from runs that aren't among those timed here. Atoms count as bonded within 1.22 times the sum of their covalent radii plus 0.1 Å, and hollows of different stacking aren't told apart.", "search": "The learned potential PET-MAD began 18 scans and 40 guesses with the bonds half made, and refined the lowest, which it also tried at 24 other places. Another learned potential climbed from 32 copies of the lowest tops. DFT tried 4 of the lowest paths, and a lower one may exist. Moves between sites and conformers are taken to be faster than the step. One calculator jumped between all these structures, which is the likely cause of any warning on its trajectory's energy.", "known_errors": ["Against 15 barriers of small molecules on Ru, Rh, Ir and NiAl, derived from measurements (three are those of functionals that match molecular beams, one of them RPBE), the mean absolute error was 0.41 eV (46% of the mean size) in rev-vdW-DF2, 0.50 (55%) in r²SCAN+rVV10, 0.35 (39%) in optB88-vdW and 0.16 (18%) in RPBE. On average rev-vdW-DF2 put the 7 from the gas 0.56 eV (77%) too low, the 5 splittings on the surface 0.29 eV (31%) too low and the 3 recombinations 0.28 eV (22%) too high. In rev-vdW-DF2, 29 differences between them of over 0.2 eV (0.87 on average) were 58% off, and 86% had the right sign. So rev-vdW-DF2 missed our pass mark (0.2 eV and 25%, with differences under 50% off and 85% right in sign). RPBE met it. Trends between faces are barely tested. No measured case had a halogen, a precursor or a large ligand, or was on Mo or a silicide.", "In all 26 whole reactions that were checked against tabulated enthalpies (of metal halides, carbonyls and RuO₄), all four methods put the way from the gaseous precursor to the film too far uphill, by a mean 1.6 to 1.9 eV a molecule (47% to 57% of the mean size). Their spread doesn't show this error, and how it's shared among the steps is unknown.", "A random 162 steps were searched again on PET-MAD alone, about three times as hard and from another seed. In rev-vdW-DF2 its top was over 0.1 eV lower (about 14% of a typical barrier) in 24, and that much higher in 11. Only 10 of the lower ones were converged saddles that lead to the products, and those were at most 0.5 eV lower.", "As a test of the program alone, VASP made r²SCAN+rVV10 single points on the same structures for 1099 steps of smaller fragments without spin. Its barriers differed from our DFT code's by a mean 0.004 eV (0.6% of their mean size), and by at most 0.03."], "outcome": "The top is a saddle that was converged on DFT's forces, with a negative curvature along its mode. DFT relaxations from its two sides gave the structures before and after it. Those could stop at 0.05 eV/Å, so either may be a shelf and no true minimum.", "top_above_the_reactants_eV": {"rev-vdW-DF2": 0.51, "r²SCAN+rVV10": 0.47, "optB88-vdW": 0.69, "RPBE": 0.82, "range": "0.35 eV, 56% of their mean size (0.22 eV without RPBE)"}, "reaction_energy_eV": {"rev-vdW-DF2": -0.37, "r²SCAN+rVV10": -0.45, "optB88-vdW": -0.2, "RPBE": -0.05, "range": "0.40 eV, 150% of their mean size (0.25 eV without RPBE)", "signs": "agree"}, "rates": {"about": "By transition-state theory, at kT/h over the highest in free energy of the top and the two sides, with no tunnelling, diffusion or count of equivalent paths. Where two fragments meet, a constant is per site, and is to be multiplied by both coverages. The adsorbate's atoms vibrate harmonically on a rigid slab, with imaginary modes and those under 50 cm⁻¹ raised to that, which understates the entropy of what is loosely bound.", "°C": [200, 300, 400], "forward": {"rev-vdW-DF2_zero_point_change_to_the_top_eV": -0.17, "rev-vdW-DF2_prefactor_over_the_top_at_300_°C_per_s": "1.9e+12", "log10_rate_constant_per_s": {"rev-vdW-DF2": [8.6, 9.3, 9.8], "r²SCAN+rVV10": [9.1, 9.7, 10.1], "optB88-vdW": [6.7, 7.7, 8.4], "RPBE": [5.3, 6.6, 7.5], "range": [3.8, 3.1, 2.6], "range_without_RPBE": [2.4, 2.0, 1.7]}}, "backward": {"rev-vdW-DF2_zero_point_change_to_the_top_eV": 0.0, "rev-vdW-DF2_prefactor_over_the_top_at_300_°C_per_s": "1.8e+13", "log10_rate_constant_per_s": {"rev-vdW-DF2": [3.9, 5.6, 6.8], "r²SCAN+rVV10": [3.4, 5.2, 6.4], "optB88-vdW": [3.8, 5.5, 6.7], "RPBE": [4.0, 5.6, 6.8], "range": [0.6, 0.4, 0.4], "range_without_RPBE": [0.5, 0.4, 0.4]}}}, "in_rev-vdW-DF2": {"apart": {"Rh(Me-amd)*": "Rh to 4 Rh; N to 1 Rh (×2)", "Rh(CH3NC(CH3)NCH2)*": "Rh to 3 Rh; C to 1 Rh; N to 2 Rh; N to 1 Rh", "H*": "H to 3 Rh"}, "along_the_path": {"before": {"eV_against_the_top_on_the_structures_mesh": -0.34, "parting_C2–H4_Å": 1.12, "bonded": "Rh to 3 Rh; H to 1 Rh; N to 2 Rh; N to 1 Rh"}, "top": {"eV_against_the_top_on_the_structures_mesh": 0.0, "parting_C2–H4_Å": 1.44, "bonded": "Rh to 3 Rh; C to 1 Rh; H to 1 Rh; N to 2 Rh; N to 1 Rh"}, "after": {"eV_against_the_top_on_the_structures_mesh": -0.76, "parting_C2–H4_Å": 2.49, "bonded": "Rh to 3 Rh; C to 1 Rh; H to 3 Rh; N to 2 Rh; N to 1 Rh"}}, "at_the_top": {"bonds_to_the_slab_Å": {"Rh1–Rh(s)": [2.51, 2.52, 2.78], "C2–Rh(s)": [2.21], "H4–Rh(s)": [1.63], "N6–Rh(s)": [2.12, 2.13], "N12–Rh(s)": [2.1]}, "own_bonds_Å": {"C2–N6": 1.46, "Rh1–C7": 2.1, "N6–C7": 1.43, "C7–C8": 1.51, "Rh1–N12": 2.12, "C7–N12": 1.39, "N12–C13": 1.47}, "bader_charge_e": -0.24, "bader_charges_e": {"Rh1": 0.16, "C2": 0.21, "N6": -0.92, "C7": 0.65, "C8": 0.03, "N12": -0.94, "C13": 0.32}, "work_function_eV": {"clean": 5.43, "with_it": 3.85}, "d_band_centre_of_the_bonded_atoms_when_clean_eV": -1.77, "largest_move_of_a_slab_atom_Å": 0.11, "wavenumbers_cm-1": "789i 73 89 106 117 154 167 172 188 189 237 255 307 352 380 394 473 511 539 634 762 824 905 988 999 1066 1071 1096 1122 1179 1211 1291 1352 1383 1391 1407 1414 1431 1445 1908 2900 2905 2921 2968 2981 2993 3028 3062", "structure_Å": "Rh1 0.00 0.00 2.06; C2 1.10 3.47 2.15; H3 0.89 4.49 2.50; H4 2.39 3.38 1.52; H5 1.62 2.89 2.93; N6 -0.09 2.76 1.70; C7 -0.72 1.88 2.63; C8 -0.72 2.31 4.08; H9 0.29 2.58 4.42; H10 -1.10 1.53 4.74; H11 -1.36 3.21 4.20; N12 -1.79 1.15 2.12; C13 -2.85 0.67 3.01; H14 -3.54 1.50 3.24; H15 -3.41 -0.11 2.49; H16 -2.45 0.25 3.95; Rh(s) 0.42 1.49 0.06; Rh(s) 1.73 -0.89 0.07; Rh(s) -1.00 -0.94 -0.04; Rh(s) 1.77 3.81 0.08; Rh(s) -1.00 3.79 0.08; Rh(s) -2.33 1.42 0.11"}}, "run_times": ["a search for a fragment's poses with the learned potential PET-MAD (80 atoms): 694 s on 16 vCPUs (AMD EPYC).", "a search for a step's saddles with the learned potential PET-MAD (80 atoms): 903 s on 16 vCPUs (Intel Xeon).", "rev-vdW-DF2 search for a saddle and its ends in our DFT code, with the learned potential PET-MAD choosing the steps, 2 runs (80 atoms): 347 to 1,918 s each on 16 vCPUs (AMD EPYC, Intel Xeon).", "rev-vdW-DF2 relaxation of a slab in our DFT code (64 atoms): 27 s on 16 vCPUs (AMD EPYC).", "rev-vdW-DF2 single point on a slab in our DFT code, with a search for lower electronic states, 3 runs (64 to 80 atoms): 18 to 416 s each on 16 vCPUs (AMD EPYC).", "r²SCAN+rVV10 single point on a slab in our DFT code, with a search for lower electronic states, 2 runs (64 to 80 atoms): 101 to 213 s each on 16 vCPUs (AMD EPYC, Intel Xeon).", "optB88-vdW single point on a slab in our DFT code, with a search for lower electronic states, 2 runs (64 to 80 atoms): 40 to 54 s each on 16 vCPUs (AMD EPYC).", "RPBE single point on a slab in our DFT code, with a search for lower electronic states, 2 runs (64 to 80 atoms): 29 to 79 s each on 16 vCPUs (AMD EPYC, Intel Xeon).", "searches for saddles and their ends with a learned potential, and not DFT (80 atoms): 14 s on one shared H100.", "rev-vdW-DF2 force constants of an adsorbate by finite differences in our DFT code, 3 runs (80 atoms): 431 to 597 s each on 16 vCPUs (AMD EPYC)."]}